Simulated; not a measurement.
{"formula": "CsCeZnS3", "space_group": "Cmcm", "property": "a calculation that gave no result", "of": {"calculation": "a core-hole calculation", "settings": {"element": "Ce"}}, "method": {"name": "a core-hole calculation in r²SCAN, for the crystal as relaxed in r²SCAN+rVV10", "program": "VASP 6.6.1"}, "notes": ["The remaining notes are on the crystal's structure and ground state.", "r²SCAN leaves the 4f electron of trivalent Ce at the Fermi level, which can make an insulator a metal. A partly filled 4f shell has several states in r²SCAN, and a calculation can end in one that is up to 0.1 eV per atom above the lowest.", "r²SCAN+rVV10 can choose the wrong magnetic order, or give one to a crystal that really has none."], "caution": "The crystal's structure or ground state is in some doubt; see the notes after the results.", "structure": {"cell": {"a": 4.134, "b": 15.169, "c": 10.957}, "sites": [["Cs", "4c", 0, 0.2614, 0.25], ["Ce", "4a", 0, 0, 0], ["Zn", "4c", 0, 0.5411, 0.25], ["S", "4c", 0, 0.9503, 0.25], ["S", "8f", 0, 0.3813, 0.5694]], "relaxed_in": "r²SCAN+rVV10", "starting_structure": "a calculated one from the Alexandria database"}, "ground_state": {"method": "r²SCAN+rVV10", "program": "our DFT code", "energy_above_hull_meV_per_atom": 0, "magnetic_order": "antiferromagnetic"}, "notes_on_the_results": {"notes": ["The electrons did not reach self-consistency.", "The remaining notes are on the crystal's structure and ground state.", "Beside the open 4f shell of trivalent Ce, the gap in r²SCAN+rVV10 usually opens at the 4f levels, and one of this size was typically a third of HSE06's in our tests."]}, "run_times": {"this_calculation": ["VASP, r²SCAN ground state with its core levels (24 atoms, 72 k-points, spin-polarised): 35 min on 16 vCPUs (AMD EPYC).", "VASP, r²SCAN ΔSCF core-level binding energy from a ground state and a core-hole run, with its SCF unconverged (48 atoms, 8 k-points, spin-polarised): 8.6 h on 16 vCPUs (AMD EPYC).", "Together these used 146 vCPU-hours."]}}